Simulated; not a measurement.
{"fragment": "NH2", "formula": "H2N", "covered_by": "Br*, 7 in the cell, or 6.2 a nm²", "face": "Mo(110)", "about": "Part of a network of reactions for the thermal atomic layer deposition of Mo on itself. The slab was cut from the crystal at rev-vdW-DF2's lattice (a = 3.149 Å), and is 6.7 Å thick, with its lowest 50% of atoms held. In rev-vdW-DF2's tests of this slab with Cl, CO and an adatom, a finer k-mesh than the energies' moved an energy of adsorption by up to 0.03 eV (1.5%), a wider cell (where the site was the same) by 0.02 eV (0.8%), and more held layers by 0.02 eV (0.9%), where the percentages are of those energies' mean size. ", "method": "Plane-wave PAW DFT in our DFT code. rev-vdW-DF2 made the structures and vibrations, from starts that learned potentials proposed, and r²SCAN+rVV10, optB88-vdW and RPBE are single points on those structures. optB88-vdW is close kin to rev-vdW-DF2, so their agreement shows little. RPBE has no dispersion, so it binds large fragments too weakly, to the slab and to each other. A star marks what is adsorbed. Energies are electronic, with no zero-point energy unless they say so. PET-MAD ran with D3 dispersion. The slab is Mo64, with its lowest 32 atoms held, in a cell of 1.12 nm² by 22.5 Å, with a dipole correction. Its k-mesh is 2×2 shifted for structures and 3×3 for energies, which are extrapolated from a Gaussian smearing of 0.2 eV. Each energy had a search for lower electronic states. rev-vdW-DF2's also tested for a magnet, and the other methods have spin only where it found one. In a bond or a structure the slab's atoms are marked (s) and the layer's (l), and z is from the slab's highest atom under the layer alone. Atoms count as bonded within 1.22 times the sum of their covalent radii plus 0.1 Å, and hollows of different stacking aren't told apart. Wavenumbers are with the slab held still, so by the reduced mass the stretch of a bond to one of its atoms is too low, by up to about half where that atom is much the lighter. The layer is held still too, so the stretch of a heavy atom's bond to one of its light atoms can be several times too low. The layer's copies are spectators, and whatever the equation names is added to them. Every structure has that same count, which stay whole on the slab but are arranged anew, and its energy is taken against the layer alone, as its own search arranged it, which needn't be the lowest way. What is added can squeeze the spectators into the rest of a small cell, which can cost more than on a wide face at this coverage. Only a metal atom that is added, bare or in a complex, may bond to spectators, and not if one of its ligands is their like. Any other bond to one counts as another species, and so as another step. Whether such a layer would form, or last at a process's temperature, isn't tested here.", "the_layer_alone_in_rev-vdW-DF2": {"copies_by_their_bonds": {"Br to 3 Mo": 6, "Br to 4 Mo": 1}}, "known_errors": ["Against 9 binding energies of H, O and small molecules on Ru, Rh and Ir, derived from measurements, the mean absolute error was 0.33 eV (29% of the mean size) in rev-vdW-DF2, 0.49 (43%) in r²SCAN+rVV10, 0.33 (29%) in optB88-vdW and 0.29 (25%) in RPBE. In rev-vdW-DF2, all of them were too strong. RPBE's error is mostly that of NH₃ and two alkanes, which it binds too weakly or not at all. In rev-vdW-DF2, 7 differences between them of over 0.2 eV (0.61 on average) were 25% off, and 100% had the right sign. So rev-vdW-DF2 missed our pass mark (0.2 eV and 25%, with differences under 50% off and 85% right in sign). Trends between faces are barely tested. No measured case had a halogen, a precursor or a large ligand, or was on Mo or a compound.", "That check is of clean faces. Among spectators only two values were checked, water's binding among O on Ru and CO's barrier to burning among O on Rh (with 0.44 of a layer, against the measured 0.5), and the mean absolute error was 0.18 eV (20% of the mean size) in rev-vdW-DF2, 0.33 (37%) in r²SCAN+rVV10, 0.18 (21%) in optB88-vdW and 0.27 (30%) in RPBE. These are too few for a pass.", "A lower arrangement may exist. A fragment that is no step's reactant has seldom had such a start.", "Of 161 random states and tops on covered faces, a search twice as long from another seed found one lower by over 0.1 eV for 29 (18%), by 1.12 eV at most, and only a higher one for 25. It found one for 1 of the 2 that had none.", "In 14 random cases with no spin in the narrower cells, VASP's r²SCAN+rVV10 gave the saddles' heights over their two ends within 0.008 eV of this program's on average (1.0% of their mean size), and 0.04 eV at worst."], "search": "The learned potential PET-MAD relaxed 56 starts, and then 32 changes to the lowest. Some were set aside, as it bonded to a spectator (4 starts). Another learned potential relaxed the lowest again. DFT relaxed 2 of the proposed structures.", "reaction": "NH3(g) → NH2* + 0.5 H2(g)", "its_energy_eV": {"covered": {"rev-vdW-DF2": -1.09, "r²SCAN+rVV10": -1.12, "optB88-vdW": -1.13, "RPBE": -0.49, "range": "0.64 eV, 67% of their mean size (0.04 eV without RPBE)", "signs": "agree"}, "clean": {"rev-vdW-DF2": -1.24, "r²SCAN+rVV10": -1.3, "optB88-vdW": -1.27, "RPBE": -0.73}}, "rise_from_the_clean_face_eV": {"rev-vdW-DF2": 0.15, "r²SCAN+rVV10": 0.18, "optB88-vdW": 0.13, "RPBE": 0.25, "range": "0.12 eV, 68% of their mean size (0.05 eV without RPBE)", "signs": "agree"}, "in_rev-vdW-DF2": {"bonded": "N to 2 Mo", "bonded_on_the_clean_face": "N to 2 Mo", "bonds_to_the_slab_Å": {"N1–Mo(s)": [2.14, 2.18]}, "own_bonds_Å": {"N1–H2": 1.02, "N1–H3": 1.03}, "bader_charge_e": -0.48, "bader_charges_e": {"N1": -1.19, "H2": 0.35, "H3": 0.36}, "work_function_eV": {"the_layer_alone": 4.38, "with_it": 4.26}, "wavenumbers_cm-1": "199 328 486 641 661 716 1498 3320 3398", "to_the_nearest_spectators_Å": ["H3–Br(l) 2.63", "H2–Br(l) 3.34", "N1–Br(l) 3.34"], "structure_Å": "N1 0.00 0.00 1.64; H2 0.81 0.24 2.22; H3 -0.78 -0.21 2.27; Mo(s) 0.45 -1.42 0.05; Mo(s) -0.46 1.10 -0.14; Br(l) -3.34 -0.77 2.05; Br(l) 3.77 1.78 2.01; Br(l) 0.33 -3.30 2.03"}, "run_times": ["a search for a fragment's layers with the learned potential PET-MAD (78 atoms): 1,186 s on 16 vCPUs (AMD EPYC).", "anneals by molecular dynamics, and relaxations with a learned potential, and not DFT (71 atoms): 87 s on one shared H100.", "relaxations with a learned potential, and not DFT, 2 runs (71 to 74 atoms): 1 s each on one shared H100.", "rev-vdW-DF2 relaxation of a slab in our DFT code, 7 runs (71 to 74 atoms): 37 to 122 s each on 16 vCPUs (AMD EPYC).", "rev-vdW-DF2 single point on a slab in our DFT code, with a search for lower electronic states, 3 runs (71 to 74 atoms): 21 to 293 s each on 16 vCPUs (AMD EPYC).", "a search for a fragment's poses with the learned potential PET-MAD (67 atoms): 61 s on 16 vCPUs (AMD EPYC).", "a search for a fragment's poses among spectators with the learned potential PET-MAD (74 atoms): 161 s on 16 vCPUs (AMD EPYC).", "r²SCAN+rVV10 single point on a slab in our DFT code, with a search for lower electronic states, 2 runs (71 to 74 atoms): 116 to 138 s each on 16 vCPUs (AMD EPYC).", "optB88-vdW single point on a slab in our DFT code, with a search for lower electronic states, 2 runs (71 to 74 atoms): 43 to 69 s each on 16 vCPUs (AMD EPYC).", "RPBE single point on a slab in our DFT code, with a search for lower electronic states, 2 runs (71 to 74 atoms): 32 to 51 s each on 16 vCPUs (AMD EPYC).", "rev-vdW-DF2 force constants of an adsorbate by finite differences in our DFT code (74 atoms): 266 s on 16 vCPUs (AMD EPYC)."]}